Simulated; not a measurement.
{"material": "P4₂/nmc ZrO₂(101) on monolayer ZrS₂", "what": "A dielectric film's permittivity, and the inverse capacitance of its ideal interface, calculated in r²SCAN+rVV10", "check_against_measurements": "The interface capacitance from this method failed its check against measurements, so it is only an ideal, abrupt interface's and shouldn't be taken for a real device's. On six measured capacitors it did worse than guessing, being about 60 m²/F too low for two of amorphous Al₂O₃, for which sapphire stood in, and from 7 too low to 9 too high for the others. The permittivities were far better than guessing, but also missed the bars that were set beforehand: the static one through a few crystals with soft modes, and the electronic one narrowly.", "cell": {"method": "Both lattices are from r²SCAN+rVV10 in VASP, and the channel is strained to fit the film. This is the pair's smallest fit, whose faces needn't be those that would grow. The learned potential PET-MAD, with D3's dispersion, relaxed 32 placings and chose the endings and how the two lie, on a thicker channel that was then cut to one layer. r²SCAN+rVV10 in our DFT code then relaxed the stack to 0.01 eV/Å, within any symmetry that it nearly had, and with the channel's furthest plane of atoms held where that potential left it. The DFT runs have no spin. It wasn't searched for unstable modes, and nothing tests whether the two would react.", "film": {"bulk_lattice_lengths_A": [3.596, 3.596, 5.201], "atoms": 48, "thickness_between_outer_atoms_A": 22.3, "plane_at_the_interface_before_relaxing": "2 O"}, "channel": {"bulk_lattice_lengths_A": [3.678, 3.678, 5.856], "atoms": 6, "thickness_between_outer_atoms_A": 2.9, "plane_at_the_interface_before_relaxing": "2 S", "strain_in_the_plane": "−0.7% and −2.2%"}, "shortest_distance_across": "3.13 Å, from the channel's S to the film's O"}, "warnings": ["The film meets the channel with a bare cut of its crystal, whose atoms lack neighbours. A real, passivated face may lie further off, and each Å of vacuum adds 11.3 m²/F."], "definitions": "The permittivity is along the film's normal. For a film of thickness t, 1/C per area is t/(ε ε₀) plus this one interface's inverse capacitance, and a capacitor's other interface adds its own. t counts from where the film would begin if all its atoms had the density of its middle, and each Å by which that plane is moved into the film adds 11.29/ε m²/F. A negative value only means that the film acts thinner than t. The added oxide thickness is the same quantity in Å of SiO₂. The channel's quantum capacitance is left out, and is a further term in series, which can be far larger. Here t counts from 1.75 Å above the channel's highest atom. Our DFT code's own output counts t from the input's dielectric_boundary, midway between the two sides, so it prints another value.", "with_relaxed_ions": {"method": "r²SCAN+rVV10, on 8×4 k-points with 0.026 eV of Fermi–Dirac smearing. A charged sheet over the film draws in 3×10¹² electrons per cm², and the values come from a straight line through the potential's change in the film. The ions relax in its field, at 0 K, with the film free along its normal and in shear but clamped in its plane. Constant forces cancel those that the first relaxation left.", "program": "Our DFT code (PAW, 500 eV)", "known_error": "The permittivity was a median of 4% from measurements at room temperature, on 39 crystals, but four of the five measured above 30 came out 18 to 110% too high. The inverse capacitance failed its check, and in trials on about 40 stacks a thicker film, a tighter relaxation or an electrode's finer k-mesh moved it by up to 0.8 m²/F, but for one that then fell into another structure.", "warnings": ["Some of these results are doubtful; see the notes after them."], "why_null": "The film is too thin or uneven for one permittivity, which varies by 5% in its middle.", "errors_from_the_lines_bend_and_any_leak_alone": {"permittivity": 2.0, "inverse_capacitance_m2_per_F": 0.1}, "static_permittivity": null, "inverse_interface_capacitance_m2_per_F": 4.8, "added_oxide_thickness_A": 1.6, "notes_on_the_results": {"warnings": ["The gate stack's results may be inaccurate because the permittivity varies by 4.7% near the middle of the film. Use a thicker film of one material.", "So high a permittivity rests on a soft mode, and is very sensitive to the lattice and the temperature."]}}, "with_frozen_ions": {"method": "r²SCAN+rVV10, on 8×4 k-points with 0.026 eV of Fermi–Dirac smearing. A charged sheet over the film draws in 3×10¹² electrons per cm², and the values come from a straight line through the potential's change in the film. The ions are frozen.", "program": "Our DFT code (PAW, 500 eV)", "known_error": "The permittivity was 5% too high on average, against 36 measured crystals. This inverse capacitance wasn't compared with measurements. A k-mesh twice as fine moved it by up to 0.3 m²/F on ten electrodes. VASP repeated it within 0.5 on five of the six stacks that had a value in both codes.", "errors_from_the_lines_bend_and_any_leak_alone": {"permittivity": 0.003, "inverse_capacitance_m2_per_F": 0.01}, "electronic_permittivity": 5.11, "inverse_interface_capacitance_m2_per_F": 5.8, "added_oxide_thickness_A": 2.0}, "bulk_crystal": {"method": "The dielectric response of the film's bulk crystal in r²SCAN+rVV10, along the film's normal, at 0 K and in a fixed cell", "program": "our DFT code", "known_error": "Against measurements, the electronic value was 5% too high on average (41 crystals). The static one was a median of 5% off (43), but up to 60% too high where a mode is soft, and over three times too high in rutile.", "warnings": ["Some of these results are doubtful; see the notes after them."], "pressure_at_this_lattice_GPa": -0.3, "static_permittivity": 49.9, "electronic_permittivity": 5.11, "notes_on_the_results": {"warnings": ["The static dielectric tensor may be off by 0.1% because a polar mode is soft. Rerun with .accuracy('high') and without any SCF tolerance, then compare the two tensors."]}}, "structure": {"about": "As relaxed above. The first 48 atoms are the film's.", "cell_in_the_plane_A": [[3.596, 0.0], [0.0, 6.323]], "symbols": "O O Zr Zr O O O O Zr Zr O O O O Zr Zr O O O O Zr Zr O O O O Zr Zr O O O O Zr Zr O O O O Zr Zr O O O O Zr Zr O O S Zr S S Zr S", "positions_A": "1.80 3.66 33.65; 0.00 0.17 33.45; 0.00 2.48 32.72; 1.80 5.54 32.84; 1.80 1.59 32.15; 3.60 4.36 31.90; 1.80 5.76 30.75; 0.00 2.22 30.50; 0.00 4.53 29.84; 1.80 1.32 29.90; 1.80 3.65 29.27; 3.60 0.10 29.00; 1.80 1.52 27.81; 0.00 4.27 27.51; 0.00 0.26 26.92; 1.80 3.40 26.93; 1.80 5.72 26.33; 0.00 2.13 26.04; 1.80 3.58 24.86; 0.00 -0.01 24.57; 0.00 2.30 23.97; 1.80 5.46 23.98; 1.80 1.44 23.38; 0.00 4.18 23.09; 1.80 5.63 21.91; 0.00 2.04 21.61; 0.00 4.35 21.02; 1.80 1.18 21.03; 1.80 3.49 20.43; 0.00 6.22 20.14; 1.80 1.35 18.96; 0.00 4.08 18.66; 0.00 0.08 18.06; 1.80 3.23 18.08; 1.80 5.53 17.48; 0.00 1.96 17.19; 1.80 3.38 16.00; 3.60 6.16 15.73; 3.60 2.15 15.09; 1.80 5.28 15.15; 1.80 1.26 14.50; 0.00 4.04 14.25; 1.80 5.45 13.09; 3.60 1.89 12.84; 0.00 4.25 12.17; 1.80 1.00 12.27; 1.80 3.30 11.57; 0.00 6.14 11.36; 1.80 3.14 6.00; 0.00 2.08 7.46; 0.00 4.17 8.93; 0.00 6.30 6.01; 1.80 5.24 7.47; 1.80 1.02 8.95"}, "run_times": ["structure search with the learned potential PET-MAD and D3 (60 atoms): 142 s on 16 vCPUs (AMD EPYC).", "r²SCAN+rVV10 relaxation of the stack in our DFT code (54 atoms): 179 s on 16 vCPUs (AMD EPYC).", "r²SCAN+rVV10 gating of the stack with frozen ions in our DFT code (54 atoms): 132 s on 16 vCPUs (AMD EPYC).", "r²SCAN+rVV10 gating of the stack with relaxed ions in our DFT code (54 atoms): 897 s on 16 vCPUs (AMD EPYC).", "r²SCAN+rVV10 dielectric response of the bulk crystal in our DFT code (6 atoms): 16 s on 16 vCPUs (AMD EPYC)."]}